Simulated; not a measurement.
{"formula": "LaAgSi", "space_group": "P6_3mc", "property": "electric field gradients and quadrupole couplings", "method": {"name": "r²SCAN", "program": "dft", "known_error": "In our tests on 74 crystals, 83 quadrupole couplings of various elements lay typically 10% from the measured ones, and within 25% four times in five, though small ones can be far off."}, "notes": ["The gradients are for atoms at rest. Vzz is the tensor's principal value of largest size. A coupling is the size of eQVzz/h, for the isotope's tabulated quadrupole moment Q (Stone, IAEA, INDC(NDS)-0833, 2021)."], "caution": "Some of these results are doubtful; see the notes after them.", "values": {"sites": {"La": {"Vzz_1e21_V_per_m2": -1.51, "asymmetry": 0.0, "Vzz_axis": "along c", "isotope": "139La", "quadrupole_coupling_size_MHz": 7.54, "highest_NQR_line_MHz": 1.61}, "Ag": {"Vzz_1e21_V_per_m2": 20.2, "asymmetry": 0.0}, "Si": {"Vzz_1e21_V_per_m2": -1.44, "asymmetry": 0.0}}}, "structure": {"cell": {"a": 4.471, "c": 8.203}, "sites": [["La", "2a", 0, 0, 0], ["Ag", "2b", "1/3", "2/3", 0.2485], ["Si", "2b", "1/3", "2/3", 0.7554]], "relaxed_in": "r²SCAN", "starting_structure": "a calculated one from the Open Quantum Materials Database"}, "ground_state": {"method": "r²SCAN", "program": "dft", "energy_above_hull_meV_per_atom": 0, "magnetic_order": "none"}, "notes_on_the_results": {"notes": ["At Ag and Si, a coarser mesh of k-points may change the gradient by up to a quarter, or by 0.04 × 10²¹ V/m² where it is small."]}, "run_times": {"this_property": ["r²SCAN single point with electric field gradients, 2 runs (6 atoms): 22 s (1,568 k-points) and 25 s (3,240 k-points) on 4 vCPUs (AMD EPYC)."]}}